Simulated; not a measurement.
{"title": "Ligand's substitution by a radical, on α-cristobalite SiO₂(101) with 4.9 single silanols per nm²: first ZrCp(NMe₂)₃ binds at O–H and loses NMe₂ as HNMe₂; and in this step the radical OH replaces the grafted group's NMe₂, which leaves as a radical", "sort": "ligand's substitution by a radical", "process": "Steps of this sort occur in a plasma's half-cycle of atomic layer deposition. These molecules and this surface are one of many combinations that were calculated for comparison, and need not be a working process.", "equation": "O–Zr(C₅H₅)(NMe₂)₂* + OH → O–Zr(C₅H₅)(NMe₂)(OH)* + NMe₂", "notation": "A star marks what is bound to the surface. The atoms before a grafted atom count the surface's hydrogens that its ligands have taken, and it may be bonded to more. Cp is cyclopentadienyl and NMe₂ is dimethylamido.", "surface": "α-cristobalite SiO₂(101) with 4.9 single silanols per nm², carrying the product of O–H* + ZrCp(NMe₂)₃ → O–Zr(C₅H₅)(NMe₂)₂* + HNMe₂. Its Zr atom is bonded to one O of the face's own", "molecules": ["ZrCp(NMe₂)₃, (cyclopentadienyl)tris(dimethylamido)zirconium", "OH, hydroxyl radical"], "series": [{"series": "on several surfaces: first ZrCp(NMe₂)₃ binds at X–H and loses NMe₂ as HNMe₂; and in this step the radical OH replaces the grafted group's NMe₂, which leaves as a radical", "what_changes": "the surface", "here": "α-cristobalite SiO₂(101) with 4.9 single silanols per nm²"}, {"series": "on α-cristobalite SiO₂(101) with 4.9 single silanols per nm²: first M(C₅H₅)(NMe₂)₃ binds at O–H and loses NMe₂ as HNMe₂; and in this step the radical OH replaces the grafted group's NMe₂, which leaves as a radical", "what_changes": "the central atom M", "here": "Zr"}, {"series": "on α-cristobalite SiO₂(101) with 4.9 single silanols per nm²: first a precursor of Zr binds at O–H and loses NMe₂ as HNMe₂; and in this step the radical OH replaces the grafted group's NMe₂, which leaves as a radical", "what_changes": "the rest of the precursor", "here": "ZrCp(NMe₂)₃"}, {"series": "on α-cristobalite SiO₂(101) with 4.9 single silanols per nm²: first ZrCp(NMe₂)₃ binds at O–H and loses NMe₂ as HNMe₂; and in this step the radical R replaces the grafted group's NMe₂, which leaves as a radical", "what_changes": "the radical R", "here": "OH"}], "method": {"slab": "The slab was cut from the bulk crystal, with two sheets of tetrahedra. Its lowest layers are held at the bulk's places, and their cut bonds are capped with H. Its top was annealed with the learned potential PET-MAD-S 1.6, and r²SCAN+rVV10 then chose among several forms. The cell has r²SCAN+rVV10's own lattice constants. For this record DFT relaxed all but the 40 held atoms of the slab's 140 (ZrSi₃₂C₉H₃₂N₂O₆₄), in a periodic cell of 12.86 by 12.86 Å at 99° (1.63 nm²) that is 27.5 Å high.", "dft": "Plane-wave PAW DFT in our DFT code, with a cutoff of 540 eV (around which the plane waves fade out), the Γ point alone, Gaussian smearing of 0.01 eV and a dipole correction. Each gas is one molecule in a box, at the same cutoff. Structures were converged on r²SCAN+rVV10's own forces, to 0.03 eV/Å unless a doubt says otherwise, by our optimiser, in which a learned potential only chooses the next point. Each energy is then a single point with a search for lower electronic states, magnetic ones included. The values in HSE06-D3(BJ), rev-vdW-DF2, RPBE and ωB97M-V are such single points on r²SCAN+rVV10's structures, and not those methods' own minima or saddles. RPBE has no dispersion term, so can put a state that dispersion binds, as it does a large adsorbed molecule, far too high.", "search": "The radical was set down by rule at the 2 most open sites, and the path was sought in DFT from there. A wider search, with a learned potential, gave no path that DFT followed without other bonds changing. Another path, or another reaction altogether, may exist.", "zero_point_terms": "They are harmonic, from the vibrations of 12 atoms at and around the reacting bonds, with all the others held. Each is for r²SCAN+rVV10's own states, and needn't suit a method whose value is between others.", "warnings": "The optimiser's points go through the program's interface for dynamics, which can warn of a trajectory's energy whenever the search jumps to an unrelated structure. A real change of electronic state at a given structure shows against its single point, and is then listed as a doubt."}, "known_errors": ["This sort of step hasn't been checked against measurements. Where 17 of our saddles' energies from the gas were set against experiments, mostly for small molecules on silicon and metals, r²SCAN+rVV10 was off by 0.38 eV on average (70% of their mean size), and too low in 16. On the same structures the error was 0.30 eV (55%) in rev-vdW-DF2, 0.28 eV (51%) in RPBE.", "On our structures, mostly of non-metals, VASP's single points repeated 133 of r²SCAN+rVV10's barriers to 0.008 eV on average (1% of their mean size), and 159 reaction energies to 0.012 eV (1%). A finer k-mesh moved such values by under 0.01 eV on average (under 1%), and by 0.17 eV at most.", "Energies are electronic ones, extrapolated to no smearing, with no zero-point, thermal or entropy terms and no spin–orbit coupling. They hold for this slab and coverage, and the slab's size wasn't varied for this case."], "reacting_bonds": {"where_the_product's_search_began": "at the grafted Zr", "bonds_to_form": ["Zr112–O141"], "bonds_to_break": ["Zr112–N133"]}, "outcome": "No path for this step was found, so the barrier is unknown. One search ended thus: “It reacted in another way first.” The product is the lowest that a separate search with the potential found, relaxed by DFT.", "values": [{"quantity": "barrier", "definition": "No path was found.", "eV": null}, {"quantity": "reaction energy", "definition": "The energy of the products apart less that of the reactants apart. It's negative where the step releases energy.", "eV": {"r²SCAN+rVV10": -1.69, "HSE06-D3(BJ)": -1.6, "rev-vdW-DF2": -1.7, "RPBE": -2.05, "ωB97M-V": -1.6}, "agreement": "The slab's 4 methods with dispersion agree on the sign, and span 0.10 eV, or 6% of r²SCAN+rVV10's value. RPBE, without dispersion, has the same sign as r²SCAN+rVV10.", "zero_point_term_to_add_eV": {"r²SCAN+rVV10": 0.0}}], "states": {"about": "All of these are r²SCAN+rVV10's, unless a key names another method. An atom's number is its place in the cell, and a bonded neighbour is any atom within about 1.3 times the sum of the covalent radii, which at a saddle can be a mere contact. Stiff vibrations are the harmonic ones above 1300 cm⁻¹, of the atoms around the reacting bonds alone. Atoms' moments are Hirshfeld's. A slab's gap and edges are those of the whole thin slab at its k-points, surface states and underside included, so they aren't the material's own. Where a molecule has no bound empty level, its LUMO is a state of its box. The dipole is the whole cell's, and is positive where its positive end is on top.", "in_order": [{"state": "the surface before the step", "is": "a minimum", "lengths_Å": {"Zr112–N133": 2.02}, "bonded_neighbours_Å": {"Zr112": "O98 2.00, N133 2.02, N124 2.13, C114 2.51, C113 2.51, C115 2.53, C117 2.54, C116 2.55, C132 2.77", "N133": "C134 1.44, C132 1.45, Zr112 2.02"}, "bader_charges_e": {"Zr112": 2.36, "N133": -1.24}, "gap_eV": {"r²SCAN+rVV10": 4.06, "HSE06-D3(BJ)": 4.98}, "band_edges_from_the_vacuum_eV": {"r²SCAN+rVV10": {"highest_filled": -5.36, "lowest_empty": -1.3}, "HSE06-D3(BJ)": {"highest_filled": -5.95, "lowest_empty": -0.97}}, "dipole_e_Å": 0.51}, {"state": "the arriving gas", "is": "a molecule of HO", "stiff_vibrations_per_cm": [3717], "bonded_neighbours_Å": {"O141": "H142 0.97"}, "bader_charges_e": {"O141": -0.56}, "moments_muB": {"molecule": 1.0, "O141": 0.96}, "homo_lumo_gap_eV": {"r²SCAN+rVV10": 2.34, "HSE06-D3(BJ)": 4.1}}, {"state": "the surface after the step", "is": "a minimum", "lengths_Å": {"Zr112–O141": 2.0}, "stiff_vibrations_per_cm": [3725], "bonded_neighbours_Å": {"Zr112": "O98 1.97, O141 2.00, N124 2.05, C117 2.52, C113 2.53, C116 2.54, C114 2.56, C115 2.56", "O141": "H142 0.97, Zr112 2.00"}, "bader_charges_e": {"Zr112": 2.44, "O141": -1.25}, "gap_eV": {"r²SCAN+rVV10": 3.93, "HSE06-D3(BJ)": 4.89}, "band_edges_from_the_vacuum_eV": {"r²SCAN+rVV10": {"highest_filled": -5.63, "lowest_empty": -1.7}, "HSE06-D3(BJ)": {"highest_filled": -6.21, "lowest_empty": -1.31}}, "dipole_e_Å": 0.38}, {"state": "the leaving gas", "is": "a molecule of C₂H₆N", "bonded_neighbours_Å": {"N133": "C134 1.43, C132 1.43"}, "bader_charges_e": {"N133": -0.78}, "moments_muB": {"molecule": 1.0, "N133": 0.74}, "homo_lumo_gap_eV": {"r²SCAN+rVV10": 3.27, "HSE06-D3(BJ)": 4.38}}]}, "structures": {"about": "Positions in Å of the reacting groups and the atoms that hold them, with the vacuum along +z. The slab is periodic in its plane, so two bonded atoms may be printed a cell apart. The minima and saddles are r²SCAN+rVV10's.", "the surface before the step": "Zr112 1.28 11.38 15.90; C132 -1.36 12.15 15.60; N133 -0.66 11.18 16.43; C134 -1.58 10.37 17.19; H135 -2.08 11.66 14.93; H136 -0.66 12.70 14.96; H137 -1.90 12.90 16.20; H138 -1.05 9.60 17.75; H139 -2.16 10.97 17.90; H140 -2.30 9.87 16.52", "the surface after the step": "Zr112 1.64 11.59 15.67; O141 2.66 13.31 15.68; H142 3.54 13.26 15.27"}, "run_times": ["search for the lowest product with the learned potential PET-MAD and D3(BJ), 2 runs (142 to 150 atoms): 749 to 761 s each on 16 vCPUs (AMD EPYC, Intel Xeon).", "first guesses at the step's saddles with the learned potential PET-MAD and D3(BJ) (150 atoms): 724 s on 16 vCPUs (AMD EPYC).", "relaxations with a learned potential, and not DFT (140 atoms): 44 s on one shared H100.", "checks of the proposed structures with the learned potential PET-MAD and D3(BJ) (150 atoms): 107 s on 8 vCPUs (AMD EPYC).", "r²SCAN+rVV10 relaxation in our DFT code, with the learned potential PET-MAD choosing the steps, 21 runs (112 to 142 atoms): 32 to 1,032 s each on 16 vCPUs (AMD EPYC, AMD EPYC 9755, Intel Xeon).", "r²SCAN+rVV10 single point in our DFT code, with a search for lower electronic states, 27 runs (112 to 142 atoms): 43 to 488 s each on 16 vCPUs (AMD EPYC, Intel Xeon, Intel Xeon 6975P-C).", "r²SCAN+rVV10 relaxation of a molecule in our DFT code, with the learned potential PET-MAD choosing the steps (38 atoms): 38 s on 16 vCPUs (AMD EPYC).", "r²SCAN+rVV10 single point of a molecule in our DFT code, with a search for lower electronic states (38 atoms): 39 s on 16 vCPUs (AMD EPYC).", "search for the step's paths with the learned potential PET-MAD and D3(BJ), 2 runs (142 atoms): 11,614 to 15,941 s each on 16 vCPUs (Intel Xeon).", "r²SCAN+rVV10 relaxation of a molecule in our DFT code, with the learned potential PET-MAD choosing the steps, 4 runs (2 to 9 atoms): 30 to 253 s each on 8 vCPUs (AMD EPYC, Intel Xeon).", "r²SCAN+rVV10 single point of a molecule in our DFT code, with a search for lower electronic states, 4 runs (2 to 9 atoms): 20 to 80 s each on 8 vCPUs (AMD EPYC, AMD EPYC 9755, Intel Xeon).", "r²SCAN+rVV10 search for saddles and their ends in our DFT code, with the learned potential PET-MAD choosing the steps, 3 runs (142 atoms): 1,346 to 12,584 s each on 16 vCPUs (AMD EPYC, Intel Xeon).", "rev-vdW-DF2 single point of a molecule in our DFT code, with a search for lower electronic states, 4 runs (2 to 9 atoms): 20 to 45 s each on 8 vCPUs (AMD EPYC, Intel Xeon).", "RPBE single point of a molecule in our DFT code, with a search for lower electronic states, 4 runs (2 to 9 atoms): 9 to 20 s each on 8 vCPUs (AMD EPYC, AMD EPYC 9755).", "HSE06-D3(BJ) single point of a molecule in our DFT code, with a search for lower electronic states, 4 runs (2 to 9 atoms): 11 to 37 s each on 8 vCPUs (AMD EPYC, AMD EPYC 9755, Intel Xeon).", "ωB97M-V single point of a molecule in our DFT code, with a search for lower electronic states, 4 runs (2 to 9 atoms): 33 to 97 s each on 8 vCPUs (AMD EPYC, Intel Xeon).", "rev-vdW-DF2 single point in our DFT code, with a search for lower electronic states, 6 runs (133 to 142 atoms): 50 to 166 s each on 16 vCPUs (AMD EPYC, AMD EPYC 9755, Intel Xeon, Intel Xeon 6975P-C).", "RPBE single point in our DFT code, with a search for lower electronic states, 6 runs (133 to 142 atoms): 40 to 214 s each on 16 vCPUs (AMD EPYC, Intel Xeon).", "HSE06-D3(BJ) single point in our DFT code, with a search for lower electronic states (140 atoms): 14 s on one H200.", "ωB97M-V single point in our DFT code, with a search for lower electronic states (140 atoms): 26 s on one H200.", "rev-vdW-DF2 single points on 4 structures in our DFT code, with a search for lower electronic states, 2 runs (142 atoms): 350 to 647 s each on 16 vCPUs (Intel Xeon).", "RPBE single points on 4 structures in our DFT code, with a search for lower electronic states, 2 runs (142 atoms): 534 to 593 s each on 16 vCPUs (Intel Xeon).", "HSE06-D3(BJ) single points on 4 structures in our DFT code, with a search for lower electronic states, 2 runs (142 atoms): 54 to 63 s each on one H100.", "ωB97M-V single points on 4 structures in our DFT code, with a search for lower electronic states, 2 runs (142 atoms): 137 to 160 s each on one H100.", "r²SCAN+rVV10 force constants by finite differences in our DFT code, 13 runs (133 to 142 atoms): 172 to 2,347 s each on 16 vCPUs (AMD EPYC, AMD EPYC 9755, Intel Xeon).", "r²SCAN+rVV10 force constants by finite differences in our DFT code, 4 runs (2 to 9 atoms): 64 to 367 s each on 8 vCPUs (AMD EPYC).", "HSE06-D3(BJ) single point in our DFT code, with a search for lower electronic states, 4 runs (133 to 142 atoms): 14 to 27 s each on one H100.", "ωB97M-V single point in our DFT code, with a search for lower electronic states, 2 runs (133 atoms): 27 to 33 s each on one H100.", "HSE06-D3(BJ) single point in our DFT code, with a search for lower electronic states (140 atoms): 366 s on 16 vCPUs (AMD EPYC).", "ωB97M-V single point in our DFT code, with a search for lower electronic states (140 atoms): 3,075 s on 16 vCPUs (Intel Xeon)."]}